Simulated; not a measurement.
{"subject": "A step of wet etching: the Zr–O bond of Zr(OH)₃–OSi(OH)₃, attacked in water by OH⁻, with 3 further water molecules", "context": "The cluster is a free molecule that stands for one site of a silicate of Zr, with no lattice to hold it. A metal starts with at most four neighbours here, fewer than it has in many solids, and so may react far more easily than its film. Its levels include its uptake of water, which is taken to be fast, so they aren't like for like with a nonmetal's. It can take up only the case's own few waters, which it shares with any second metal, so it may still have too few. The etchant is met in TMAH, KOH and ammonia baths. Clusters and etchants are crossed systematically, so this needn't be a workable etch, and one step's rate isn't a film's etch rate.", "cluster_smiles": "O[Si](O)(O)[O:2][Zr:1]([OH])([OH])[OH]", "etchant_smiles": "[OH-:3]", "numbered_atoms": "1 is the centre, 2 leaves it, and 3 or an atom like it attacks. Protons on N, O, S and halogens are free to move, so the names are of the starting forms.", "total_charge": -1, "method": {"search": "A learned potential (OrbMol-v2), with a correction for the solvent that we fitted to DFT, searched at random for the complexes, intermediates and saddles, with protons passing directly or by way of the other molecules. It kept only paths on which the named etchant breaks the named bond, though a water may bind the centre too, and which leave the cluster's other bonds whole. So an attack by another of the molecules, on another bond or on a capping group may be faster. It also left out structures with a further bridge to a metal, which can be much lower. Most of that search ran on a quicker network that we taught to copy the potential, which then refined the lowest. A second search tried more of the waters on each metal, and other ways of sharing them and their protons, at the minima and saddles of the likelier paths, and a third did so again at those that then seemed to decide the barrier. DFT converged those that seemed clearly lower, and ωB97M-V chose among them. B3LYP-D4 binds each of a metal's ligands about 10 kJ/mol more weakly than ωB97M-V. That, and its liking for H₃O⁺, were then allowed for in choosing those forms, the paths and the side wells. All structures are closed shells, so no path by way of radicals, or of the solid's own electrons and holes, was searched.", "structures_and_vibrations": "B3LYP-D4 in PySCF, in a C-PCM continuum of water with SMD's radii (but at least 2 Å for metals), then converged the lowest candidates, followed each saddle downhill to both its ends by relaxations in short steps, and gave the vibrations, by differences of its forces. Its basis is def2-SVP on H to F, and def2-TZVP on heavier atoms without the main groups' f functions, with diffuse functions on N, chalcogens and halogens. Every structure, vibration and energy here is from DFT or beyond. ", "energies": "Final energies are single points by PySCF, in the def2-TZVPD basis with density fitting, in SMD's continuum of water at 25 °C, with SMD18's radii for Br and I and at least 2 Å for each metal. Elements past Kr have def2's scalar-relativistic core potentials, and there is no other relativity, no spin–orbit coupling and no counterpoise correction. The second continuum is C-PCM, with 1.2 times the van der Waals radii (1.32 Å for H, and at least 2.4 Å for metals) and no surface tensions. The values in a vacuum are on the same structures. There most ions with two or more negative charges don't bind their last electrons, which only the basis holds in. CCSD(T) is a composite estimate of its basis limit in a vacuum, with ωB97M-V's solvation energy added: Hartree–Fock in quadruple zeta, MP2's correlation extrapolated from triple and quadruple zeta (both by PySCF), and Psi4's DLPNO-CCSD(T) less its local MP2 in triple zeta, with its normal cut-offs, but for a tight one on pairs and looser ones on triples. The bases are jun-cc-pV(n+d)Z for H, B to F and Al to Cl, cc-pwCVnZ for the d block, and aug-cc-pwCVnZ less its highest diffuse shell for the heavier p block, with core potentials from Cu on. The d block's outer cores and the heavier p block's d shells are correlated, and other cores are frozen. On 14 small reactions of ours, the local approximation was 0.014 eV (0.6% of their mean size) from canonical CCSD(T) on average, and at most 0.04 eV (3%), and bound every complex a little too weakly.", "charges_and_bond_orders": "Charges, Wiberg's bond orders (both in intrinsic atomic orbitals) and frontier levels are ωB97M-V's in SMD. Atoms are numbered by their lines in that point's own structure, and angles are in degrees.", "free_energies": "A free energy adds to each method's energy the zero-point and thermal terms of a rigid rotor and harmonic oscillator, with Grimme's free-rotor entropy for soft modes, at 1 mol/L. Each state is the lowest arrangement that was found for it, with no symmetry number or entropy of conformers, so values are for one bond. Changes of conformer and of hydrogen bonds, the moves of protons away from an intermediate's centre or within the reactants' and products' complexes, and a metal's uptake of water are all taken to be fast.", "barriers_and_rates": "The barrier is the largest rise in free energy along the path, from the separate reactants, their complex, or any intermediate that is reached before that rise's top. B3LYP-D4, with estimated thermal terms, judges which minima off the path are so reached. But where such a minimum seemed deep enough to raise the barrier, and its way in lay within about 30 kJ/mol of that top, ωB97M-V at 25 °C settles it for all methods. Every method's barrier is along the path that is lowest by ωB97M-V, which needn't be its own lowest. Rates are Eyring's, with no tunnelling or recrossing. The continuum is that of pure water at 25 °C at every temperature, which is a rough stand-in for a hot or concentrated bath, and its own entropy is counted in the energy. Bringing molecules together costs a gas's entropy here, so a barrier from the separate reactants probably grows too fast with temperature, by roughly 15 kJ/mol in 100 K, and these rates give no reliable activation energy."}, "known_errors": "These calculations missed their check against measurements, in every method. On 31 measured rates of molecules in water, ωB97M-V's barriers are 13 kJ/mol (17%) off on average, which is over a hundredfold in rate. It orders 49 of 53 clearly different pairs of molecules' rates rightly, but its differences are about as far off as the measured ones are large. Against 19 etch rates of Si, Ge and their compounds, each taken as one site's barrier, it's 27 kJ/mol (30%) off, and orders only 16 of 21 clear pairs rightly, so it doesn't predict selectivities. Its 22 activation energies are 30 kJ/mol (51%) too low on average. No molecule tested an oxidation, fluoride's attack on Si, or any bond of Si or Ge but Si–O, and nothing tested HfO₂, ZrO₂, a low-k film or any III–V compound but AlN. For metals, ωB97M-V's barriers are 15 kJ/mol (29%) too low on average for eight exchanges on dissolved Al and Ga. Against nine etch rates of metals' oxides they are 44 (54%) too low, and order only 8 of 14 clear pairs rightly. Water's own path also runs in such a bath, so a barrier above water's doesn't mean that this etchant slows the step. In our own tests, three new searches in place of the one, with an earlier and less thorough way of following them up, moved 102 barriers by 4 kJ/mol (6%) on average, 13 of them by over 10, and by at most 26. Converging and vibrating the structures again in a triple-zeta basis on every atom moved 21 smaller cases' barriers by 1.2 kJ/mol (1.4%) on average, and by at most 4. The forces leave out the grid's response. Adding it, on a finer grid, moved 34 structures' free energies by 0.3 kJ/mol on average (0.4% of a typical barrier), and by at most 3.", "separate_reactants": {"about": "The zero of every level is the cluster alone at 1 mol/L, and the etchant together with its waters at 1 mol/L, each in the continuum. Its metal has taken up no more water there, so the other levels include any that it then binds.", "cluster": {"centre": "Zr6", "centre's_charge": 1.87, "centre's_neighbours": [{"atoms": "Zr6–O5", "group": "O(Si), which leaves", "length_ang": 1.992, "bond_order": 0.78, "charge": -0.96, "hydrogen_bonds_accepted": 0}, {"atoms": "Zr6–O7", "group": "OH", "length_ang": 1.977, "bond_order": 0.9, "charge": -0.86, "hydrogen_bonds_accepted": 0, "angle_from_the_leaving_atom": 107}, {"atoms": "Zr6–O8", "group": "OH", "length_ang": 1.979, "bond_order": 0.9, "charge": -0.85, "hydrogen_bonds_accepted": 0, "angle_from_the_leaving_atom": 111}, {"atoms": "Zr6–O9", "group": "OH", "length_ang": 1.984, "bond_order": 0.89, "charge": -0.86, "hydrogen_bonds_accepted": 0, "angle_from_the_leaving_atom": 110}], "highest_filled_eV": -11.077, "lowest_empty_eV": 0.472, "imaginary_modes_counted_as_real_per_cm": ["19i"]}, "etchant_with_its_waters": {"molecules": "OH⁻ + 3 H₂O", "highest_filled_eV": -9.85}}, "mechanism": "hydrolysis, in which the metal's uptake of water isn't counted as a step of its own", "lowest_path_found": [{"point": "the reactants' complex", "molecules": "SiZrH₉O₉⁻ + 2 H₂O", "free_energy_at_25_C_kJ_per_mol": {"ωB97M-V": -77.5, "PBE0-D3(BJ)": -61.8, "r²SCAN-D4": -76.7, "LC-ωPBE-D3(BJ)": -67.5, "ωB97M-V in C-PCM": -110.0}, "energy_without_thermal_terms_by_ωB97M-V_kJ_per_mol": -167.4, "centre": "Zr6", "centre's_charge": 1.69, "centre's_neighbours": [{"atoms": "Zr6–O5", "group": "O(Si), which leaves", "length_ang": 2.083, "bond_order": 0.63, "charge": -1.01, "hydrogen_bonds_accepted": 0}, {"atoms": "Zr6–O7", "group": "OH", "length_ang": 2.127, "bond_order": 0.58, "charge": -0.9, "hydrogen_bonds_accepted": 1, "angle_from_the_leaving_atom": 84}, {"atoms": "Zr6–O8", "group": "OH", "length_ang": 2.029, "bond_order": 0.8, "charge": -0.89, "hydrogen_bonds_accepted": 0, "angle_from_the_leaving_atom": 96}, {"atoms": "Zr6–O9", "group": "OH₂", "length_ang": 2.397, "bond_order": 0.25, "charge": -0.74, "hydrogen_bonds_accepted": 0, "angle_from_the_leaving_atom": 84}, {"atoms": "Zr6–O10", "group": "OH", "length_ang": 2.036, "bond_order": 0.79, "charge": -0.9, "hydrogen_bonds_accepted": 0, "angle_from_the_leaving_atom": 168}, {"atoms": "Zr6–O13", "group": "OH", "length_ang": 2.107, "bond_order": 0.6, "charge": -0.89, "hydrogen_bonds_accepted": 1, "angle_from_the_leaving_atom": 88}]}, {"point": "saddle 1", "what": "Between the two ends of its descents, Zr6–O5 breaks.", "unstable_mode_per_cm": "74i", "that_mode_mostly_changes": ["O5–Zr6"], "free_energy_at_25_C_kJ_per_mol": {"ωB97M-V": -29.5, "PBE0-D3(BJ)": -22.8, "r²SCAN-D4": -37.5, "LC-ωPBE-D3(BJ)": -20.8, "ωB97M-V in C-PCM": -55.1}, "energy_without_thermal_terms_by_ωB97M-V_kJ_per_mol": -125.7, "centre": "Zr6", "centre's_charge": 1.76, "centre's_neighbours": [{"atoms": "Zr6–O5", "group": "OH(Si), which leaves", "length_ang": 3.238, "bond_order": 0.04, "charge": -0.92, "hydrogen_bonds_accepted": 0}, {"atoms": "Zr6–O7", "group": "OH", "length_ang": 2.107, "bond_order": 0.61, "charge": -0.89, "hydrogen_bonds_accepted": 1, "angle_from_the_leaving_atom": 85}, {"atoms": "Zr6–O8", "group": "OH", "length_ang": 2.08, "bond_order": 0.66, "charge": -0.87, "hydrogen_bonds_accepted": 1, "angle_from_the_leaving_atom": 78}, {"atoms": "Zr6–O9", "group": "OH", "length_ang": 2.122, "bond_order": 0.57, "charge": -0.9, "hydrogen_bonds_accepted": 1, "angle_from_the_leaving_atom": 75}, {"atoms": "Zr6–O10", "group": "OH", "length_ang": 1.997, "bond_order": 0.88, "charge": -0.86, "hydrogen_bonds_accepted": 0, "angle_from_the_leaving_atom": 167}, {"atoms": "Zr6–O13", "group": "OH", "length_ang": 2.026, "bond_order": 0.8, "charge": -0.9, "hydrogen_bonds_accepted": 0, "angle_from_the_leaving_atom": 63}]}, {"point": "the products' complex", "molecules": "ZrH₇O₆⁻ + SiH₄O₄ + H₂O", "free_energy_at_25_C_kJ_per_mol": {"ωB97M-V": -56.2, "PBE0-D3(BJ)": -42.0, "r²SCAN-D4": -59.0, "LC-ωPBE-D3(BJ)": -46.5, "ωB97M-V in C-PCM": -84.6}, "energy_without_thermal_terms_by_ωB97M-V_kJ_per_mol": -147.3, "centre": "Zr6", "centre's_charge": 1.71, "centre's_neighbours": [{"atoms": "Zr6–O5", "group": "OH(Si), which leaves", "length_ang": 4.144, "bond_order": 0, "charge": -0.96, "hydrogen_bonds_accepted": 0}, {"atoms": "Zr6–O7", "group": "OH", "length_ang": 2.062, "bond_order": 0.7, "charge": -0.85, "hydrogen_bonds_accepted": 1}, {"atoms": "Zr6–O8", "group": "OH", "length_ang": 2.165, "bond_order": 0.5, "charge": -0.85, "hydrogen_bonds_accepted": 2}, {"atoms": "Zr6–O9", "group": "OH", "length_ang": 2.092, "bond_order": 0.64, "charge": -0.87, "hydrogen_bonds_accepted": 1}, {"atoms": "Zr6–O10", "group": "OH", "length_ang": 2.061, "bond_order": 0.73, "charge": -0.92, "hydrogen_bonds_accepted": 0}, {"atoms": "Zr6–O11", "group": "OH₂", "length_ang": 2.381, "bond_order": 0.27, "charge": -0.73, "hydrogen_bonds_accepted": 0}, {"atoms": "Zr6–O13", "group": "OH", "length_ang": 2.039, "bond_order": 0.79, "charge": -0.9, "hydrogen_bonds_accepted": 0}]}], "barrier": {"at_25_C_kJ_per_mol": {"ωB97M-V": 47.9, "PBE0-D3(BJ)": 39.0, "r²SCAN-D4": 39.2, "LC-ωPBE-D3(BJ)": 46.7, "ωB97M-V in C-PCM": 54.9}, "range_over_the_methods_kJ_per_mol": 15.9, "that_range_as_percent_of_ωB97M-V's_barrier": 33, "by_ωB97M-V_it_runs": "from the reactants' complex to saddle 1", "its_parts_by_ωB97M-V_kJ_per_mol": {"energy_in_a_vacuum": 11.2, "the_continuum": 30.5, "zero_point_energy": 1.0, "thermal_enthalpy": -5.3, "minus_T_times_entropy": 10.5}, "the_same_rise_by_the_structures'_B3LYP-D4_kJ_per_mol": 45.9}, "rates": [{"celsius": 25, "barrier_by_ωB97M-V_kJ_per_mol": 47.9, "log10_of_the_rate_per_second_with_1_mol_per_L_of_etchant": {"ωB97M-V": 4.4, "PBE0-D3(BJ)": 6.0, "r²SCAN-D4": 5.9, "LC-ωPBE-D3(BJ)": 4.6, "ωB97M-V in C-PCM": 3.2}}, {"celsius": 80, "barrier_by_ωB97M-V_kJ_per_mol": 49.8, "log10_of_the_rate_per_second_with_1_mol_per_L_of_etchant": {"ωB97M-V": 5.5, "PBE0-D3(BJ)": 6.8, "r²SCAN-D4": 6.8, "LC-ωPBE-D3(BJ)": 5.7, "ωB97M-V in C-PCM": 4.5}}], "net_reaction": {"about": "That bond's reaction with the neutral reagent, between separate molecules in the continuum with no explicit water, each at 1 mol/L but for water, which is pure. Against eight measured equilibria, ωB97M-V's net reactions are 28 kJ/mol (109%) too favourable for the four in which HF replaces a borate's OH, and 6 (47%) off on average for the rest.", "smiles": "O + O[Si](O)(O)[O][Zr]([OH])([OH])[OH] >> O[Si](O)(O)O + [OH][Zr]([OH])([OH])[OH]", "free_energy_at_25_C_kJ_per_mol": {"ωB97M-V": 12.7, "PBE0-D3(BJ)": 13.3, "r²SCAN-D4": 11.0, "LC-ωPBE-D3(BJ)": 14.9, "CCSD(T)": 15.8, "ωB97M-V in C-PCM": 12.4}, "energy_without_thermal_terms_by_ωB97M-V_kJ_per_mol": 33.1}, "starts_in_the_search": 11739, "series": ["M(OH)₃–OSi(OH)₃, in which what changes is the element M", "Zr(OH)₃–OSi(OH)₃ with each etchant"], "structures_ang": {"the separate cluster": ["O 0.551 -0.863 -2.465", "Si 1.093 -1.087 -0.927", "O 0.850 -2.677 -0.603", "O 2.706 -0.822 -0.790", "O 0.374 -0.093 0.111", "Zr -0.959 0.975 1.136", "O -1.797 2.242 -0.129", "O -0.093 1.883 2.666", "O -2.342 -0.222 1.905", "H 0.480 0.044 -2.799", "H -1.749 3.208 -0.177", "H 3.302 -1.321 -1.368", "H -0.033 -3.050 -0.747", "H 0.793 2.274 2.696", "H -3.176 -0.490 1.492"], "the reactants' complex": ["O 2.718 2.262 1.127", "Si 1.469 1.182 1.248", "O 1.937 -0.059 2.226", "O 0.306 2.100 1.957", "O 1.001 0.571 -0.166", "Zr 0.478 -1.252 -1.028", "O 1.529 -2.097 0.616", "O 1.961 -1.279 -2.412", "O -1.271 -1.243 0.611", "O -0.261 -3.084 -1.520", "O -2.151 1.264 1.120", "O -2.088 2.050 -1.426", "O -0.993 -0.225 -2.134", "H 3.587 1.895 0.913", "H 1.824 -0.938 1.748", "H -0.624 1.843 1.748", "H 1.325 -2.990 0.923", "H 2.611 -0.573 -2.527", "H -1.653 -0.354 0.839", "H -1.645 1.200 -1.744", "H -2.208 1.641 0.195", "H -0.971 -1.619 1.453", "H -2.998 1.449 1.551", "H -1.429 2.748 -1.555", "H -0.824 -3.753 -1.112", "H -1.627 -0.739 -2.653"], "saddle 1": ["O 2.646 -0.114 -0.812", "Si 1.992 -1.301 0.087", "O 2.904 -2.626 -0.269", "O 2.113 -1.076 1.703", "O 0.427 -1.474 -0.362", "Zr -1.027 1.299 -1.188", "O -2.510 0.721 0.193", "O 0.030 1.846 0.517", "O 0.921 1.417 -2.023", "O -1.918 2.838 -2.098", "O 0.061 0.328 2.712", "O -1.638 -1.478 1.347", "O -1.468 -0.329 -2.310", "H 1.999 0.503 -1.290", "H 2.795 -3.406 0.295", "H 1.398 -0.537 2.144", "H -2.664 1.314 0.943", "H 0.952 2.105 0.373", "H 0.973 1.204 -2.967", "H -0.297 -1.589 0.308", "H -0.618 -0.347 2.513", "H 0.009 0.948 1.928", "H -2.085 -0.691 0.904", "H -2.298 -2.186 1.398", "H -1.724 3.772 -1.934", "H -0.972 -1.139 -2.111"], "the products' complex": ["O 0.920 -4.486 -0.455", "Si 0.530 -2.893 -0.463", "O 1.606 -2.069 0.455", "O -0.989 -2.703 0.120", "O 0.623 -2.461 -2.039", "Zr -0.564 1.275 -0.695", "O -0.284 0.019 -2.306", "O 1.230 0.519 0.253", "O -1.582 -0.159 0.440", "O 0.574 2.922 -1.185", "O -0.938 2.457 1.338", "O 0.767 1.006 2.840", "O -2.218 2.204 -1.443", "H 0.983 -4.939 0.398", "H 1.506 -1.064 0.413", "H -1.267 -1.745 0.268", "H -0.868 0.098 -3.074", "H 2.063 0.950 0.015", "H -1.793 -0.019 1.373", "H 0.356 0.227 3.243", "H -0.395 2.031 2.054", "H -0.660 3.386 1.309", "H 0.293 -1.531 -2.220", "H 1.025 0.722 1.917", "H 1.399 3.161 -0.741", "H -2.318 3.090 -1.815"]}, "run_times": ["search by a learned potential (OrbMol-v2) plus a model of solvation (26 atoms): 764 s on 32 vCPUs (AMD EPYC).", "convergence of saddles, with the descents to their ends, by B3LYP-D4 in C-PCM water, in PySCF (26 atoms): 734 s on 8 vCPUs (AMD EPYC).", "relaxation of the lowest candidates by B3LYP-D4 in C-PCM water, in PySCF, 3 runs (15 to 26 atoms): 377 to 463 s each on 8 vCPUs (AMD EPYC, Intel Xeon).", "search by a learned potential (OrbMol-v2) plus a model of solvation, 5 runs (11 to 26 atoms): 147 to 796 s each on 16 vCPUs (AMD EPYC).", "vibrations by B3LYP-D4 in C-PCM water, in PySCF, 3 runs (26 atoms): 584 to 620 s each on 32 vCPUs (AMD EPYC, Intel Xeon).", "def2-TZVPD single points in PySCF, in four functionals in SMD water, and in ωB97M-V also in C-PCM and a vacuum, 3 runs (26 atoms): 739 to 760 s each on 8 vCPUs (Intel Xeon).", "vibrations by B3LYP-D4 in C-PCM water, in PySCF (15 atoms): 196 s on 16 vCPUs (AMD EPYC).", "relaxation of the lowest candidates by B3LYP-D4 in C-PCM water, in PySCF, 4 runs (3 to 11 atoms): 17 to 136 s each on 4 vCPUs (AMD EPYC).", "vibrations by B3LYP-D4 in C-PCM water, in PySCF, 4 runs (3 to 11 atoms): 7 to 128 s each on 4 vCPUs (AMD EPYC).", "search by a learned potential (OrbMol-v2) plus a model of solvation, 3 runs (3 to 9 atoms): 10 to 228 s each on 4 vCPUs (AMD EPYC).", "def2-TZVPD single points in PySCF, in four functionals in SMD water, and in ωB97M-V also in C-PCM and a vacuum, 5 runs (3 to 15 atoms): 18 to 393 s each on 4 vCPUs (AMD EPYC, Intel Xeon)."]}